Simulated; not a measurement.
{"formula": "MgZr2Ir3", "space_group": "P4/mmm", "property": "electric field gradients and quadrupole couplings", "method": {"name": "r²SCAN", "program": "our DFT code", "known_error": "In our tests on 74 crystals, 83 quadrupole couplings of various elements lay typically 10% from the measured ones, and within 25% four times in five, though small ones can be far off."}, "notes": ["The gradients are for atoms at rest. Vzz is the tensor's principal value of largest size. A coupling is the size of eQVzz/h, for the isotope's tabulated quadrupole moment Q (Stone, IAEA, INDC(NDS)-0833, 2021). A site's number counts its element's sites in the structure's order. The gradients are calculated with harder PAW data than usual, which can change the gradients at elements other than Ir by about a tenth.", "Spin–orbit coupling is left out, which can move the gradients at and beside Ir. In our tests it moved some heavy elements' by next to nothing, and Bi's in Bi₂Se₃ by over half."], "caution": "Some of these results are doubtful; see the notes after them.", "structure": {"cell": {"a": 3.16, "c": 10.171}, "sites": [["Mg", "1a", 0, 0, 0], ["Zr", "2g", 0, 0, 0.3216], ["Ir", "1d", 0.5, 0.5, 0.5], ["Ir", "2h", 0.5, 0.5, 0.162]], "relaxed_in": "r²SCAN", "starting_structure": "a guess, made by putting other elements into a known structure and scaling its cell"}, "values": {"sites": {"Mg": {"Vzz_1e21_V_per_m2": -0.38, "asymmetry": 0.0, "isotope": "25Mg", "quadrupole_coupling_size_MHz": 1.84, "highest_NQR_line_MHz": 0.552}, "Zr": {"Vzz_1e21_V_per_m2": -0.81, "asymmetry": 0.0, "isotope": "91Zr", "quadrupole_coupling_size_MHz": 3.43, "highest_NQR_line_MHz": 1.03}}}, "ground_state": {"method": "r²SCAN", "program": "our DFT code", "energy_above_hull_meV_per_atom": 84, "magnetic_order": "none"}, "notes_on_the_results": {"notes": ["At Ir1, a coarser mesh of k-points changes the gradient by 5%.", "At Ir2, a coarser mesh of k-points changes the gradient by 7%.", "By Löwdin's projections, Ir1's d orbitals hold 8.04 electrons, and dxy + dx²−y² − (dxz + dyz)/2 − dz² is −0.13, with z along the axis of Vzz; Ir2's d orbitals hold 8.23 electrons, and dxy + dx²−y² − (dxz + dyz)/2 − dz² is −0.12, with z along the axis of Vzz. These counts move charge from anions to cations, so they compare only between sites with like neighbours, and to about 0.03 electron. A positive imbalance makes Vzz more positive, but uneven p orbitals, which aren't counted, often outweigh it.", "The gradient at Ir1 and Ir2 is less sure than the known error says. In our repeats of gradients over 0.3 × 10²¹ V/m² that passed our other checks, our DFT code's and VASP's sizes differed by over a quarter at 17 of 48 sites of Ni and 12 of 44 of Ir, against 4% of all others.", "At Mg and Zr, a coarser mesh of k-points may change the gradient by up to a quarter, or by 0.04 × 10²¹ V/m² where it is small.", "The remaining notes are on the crystal's structure and ground state.", "Started from a learned potential's guess instead, DFT relaxes the crystal into another form, with space group P4/mmm and 17.00 Å³ per atom, which is 22 meV per atom lower, and which the energy above the hull doesn't count."]}, "run_times": {"this_property": ["Our DFT code, r²SCAN single point with electric field gradients (6 atoms, 3,888 k-points, 800 eV cutoff): 33 s on 16 vCPUs (AMD EPYC).", "Our DFT code, r²SCAN single point with electric field gradients (6 atoms, 1,800 k-points, 800 eV cutoff): 49 s on 4 vCPUs (AMD EPYC).", "Our DFT code, r²SCAN single point (6 atoms, 864 k-points): 13 s on 4 vCPUs (AMD EPYC).", "Together these used 13 vCPU-minutes."]}}